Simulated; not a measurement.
{"material": "amorphous SiO₂/largely crystalline HfO₂ with an oxide layer of 50% Ce and 50% Mg", "family": "dipole layers between amorphous silica and largely crystalline hafnia", "design": {"dopant": "Ce", "codopant": "Mg", "share": 50}, "added_cations_1e14_per_cm2": {"Ce": 3.63, "Mg": 3.63}, "method": "Learned potentials made this structure. NEP89 quenched the two films, and PET-MAD relaxed them, and then, with every mass set to 25 u, melted the middle of the stack at 5000 K, held it at 3200 K for 4.5 ps, cooled it to 1400 K in 9 ps and then to 100 K, and relaxed it. r²SCAN at 500 eV (PAW, Γ point, dipole correction) then relaxed it for up to 12 steps, towards 0.12 eV/Å. Atoms tagged 0 stayed where the potentials put them, and those tagged 2 moved as one body. The undoped stacks' and crystalline oxides' values were calculated beforehand in the DFT code, with the same PAW files. A threshold shift is the vacuum step of a blank, which is the same stack with a layer of HfO₂, less this stack's.", "check_against_measurements": "This method missed its check: for six elements, differences between mean shifts were 0.32 V off, where 0.25 was allowed and predicting no change gives 0.44. That supports a large change's direction, and not its size. The other quantities are unchecked. No measured shift was compared for Ce.", "limits": "There is no silicon channel, gate metal or fixed charge, and the layer was put at the interface by hand. The potentials have no explicit long-range electrostatics. PET-MAD's energies favour large dipoles more than r²SCAN's do, so it probably exaggerates differences between layers. The slab's free faces can set its gap. The melt's height is fixed by an assumed volume for each oxide, which the added thickness mostly repeats.", "note": "This is one small glass. Its step scatters from glass to glass by 0.6 to 1.2 V, depending on the layer, so only the mean of many is a prediction. A state's shares are as the DFT code divides it among the atoms, and another division would give other shares.", "zero_of_the_shifts": "The blank only adds HfO₂ to HfO₂, which should shift nothing, yet its vacuum step lies 0.26 ± 0.05 V from that of the stack with no layer, for an unknown cause. So the zero of these shifts is unsure by about that much, and those from the blank were mostly more negative than the measured ones.", "threshold_shift_of_all_cells_V": {"mean": -0.422, "standard_error": 0.064, "cells": 125, "mean_from_the_stack_with_no_layer": -0.147}, "r2SCAN": {"vacuum_step_hafnia_less_silica_eV": -1.159, "slab_gap_eV": 1.529, "highest_filled_state_shares": {"Si": 0.0, "O": 0.95, "Hf": 0.04, "Ce": 0.0, "Mg": 0.0}, "lowest_empty_state_shares": {"Si": 0.0, "O": 0.03, "Hf": 0.0, "Ce": 0.97, "Mg": 0.0}, "threshold_shift_V": -0.862, "largest_force_left_eV_per_angstrom": 0.081, "dopants": {"Ce": {"effective_coordination_number": 5.04, "oxygen_bond_angstrom": 2.212, "share_of_its_oxygens_on_Si": 0.42, "share_of_its_oxygens_on_Hf": 0.68}, "Mg": {"effective_coordination_number": 4.22, "oxygen_bond_angstrom": 2.031, "share_of_its_oxygens_on_Si": 0.62, "share_of_its_oxygens_on_Hf": 0.56}}, "Si_O_Si_bridges": 36, "oxygens_on_one_Si": 24, "O_O_bonds": 0}, "structure_from_the_learned_potentials": {"cell_angstrom": [10.5, 10.5, 28.0], "elements": "Si O O Si O O Si O O O O O O O O O O O Si Si O Si O O O O Si Si O O Si O O Si Si O Si O Si Si O O O O Si Si O O O O O O O Si Si O O O Si Si Si O O Si O O O Si O O O Si O Hf Hf O Hf O O O Hf O O Hf O O O O O O Hf Hf Hf O O O O Hf O Hf Hf O O Hf Hf O O Hf O Hf Hf O Hf O Hf O Hf O O O O O Hf O O Hf O O O Hf O O O O O O O O O O O Hf O Hf Ce Ce O O O O Mg O Mg O Ce Ce Mg O O O O O Mg O", "tags": "11011001011100100110111101100100010001010000011110010010001101101000101011122212211221222112121122221112122112222112111122112212112121122122111211111111111111111111", "positions_angstrom": [[5.437, 9.665, 10.711], [3.52, 6.744, 9.571], [6.627, 9.704, 5.238], [2.03, 3.154, 12.303], [5.425, 5.243, 14.35], [6.718, 4.893, 7.432], [4.509, 2.993, 8.145], [5.908, 2.837, 8.931], [7.6, 8.615, 7.53], [0.715, 2.566, 13.07], [4.916, 5.66, 11.583], [6.788, 9.888, 9.792], [5.556, 5.339, 5.095], [1.045, 4.351, 5.756], [4.138, 9.867, 9.733], [8.348, 3.036, 8.095], [1.243, 9.675, 5.369], [7.451, 4.576, 10.054], [2.36, 3.908, 16.589], [0.204, 8.68, 6.146], [5.342, 8.081, 11.078], [7.266, 1.632, 14.536], [2.793, 10.194, 12.37], [3.013, 0.441, 15.276], [4.457, 6.346, 7.214], [0.962, 0.739, 9.151], [4.134, 6.954, 11.057], [7.862, 9.688, 6.315], [9.864, 2.401, 6.058], [5.045, 9.369, 14.287], [4.021, 10.445, 8.255], [7.293, 3.114, 5.647], [2.915, 6.08, 5.122], [0.749, 2.323, 9.555], [3.371, 5.82, 8.277], [4.822, 3.277, 6.566], [7.117, 3.914, 8.676], [9.779, 2.345, 10.249], [1.555, 5.878, 6.011], [8.723, 5.911, 14.31], [3.652, 4.265, 8.695], [3.831, 10.454, 5.134], [1.917, 5.953, 7.592], [3.85, 1.557, 8.344], [6.113, 4.17, 6.093], [1.969, 8.94, 11.821], [8.055, 7.573, 10.135], [2.294, 4.706, 12.775], [5.577, 0.256, 11.86], [1.891, 1.73, 5.987], [5.171, 9.845, 7.273], [1.781, 2.902, 10.676], [8.015, 0.734, 6.804], [0.844, 2.901, 6.492], [5.172, 4.993, 15.875], [9.223, 9.119, 5.637], [2.683, 10.059, 7.419], [0.941, 3.118, 8.105], [0.348, 9.751, 9.156], [7.901, 8.842, 9.149], [2.395, 0.167, 5.932], [2.878, 7.585, 11.869], [7.674, 8.551, 13.14], [8.362, 2.306, 6.624], [1.086, 8.961, 10.4], [4.749, 7.971, 5.216], [0.517, 7.113, 5.754], [4.431, 6.442, 5.6], [9.22, 9.825, 9.408], [0.293, 8.938, 7.753], [0.811, 8.706, 12.952], [5.069, 9.499, 5.674], [1.98, 0.452, 18.866], [0.693, 2.061, 18.753], [5.958, 2.138, 18.777], [3.411, 9.146, 21.086], [4.528, 7.398, 21.374], [5.893, 0.395, 22.847], [1.891, 7.436, 18.761], [3.409, 5.652, 21.086], [4.526, 0.397, 21.372], [9.963, 0.411, 19.119], [4.878, 3.905, 19.248], [7.192, 9.141, 22.475], [3.411, 2.149, 21.084], [9.511, 5.643, 17.448], [8.661, 5.644, 21.086], [5.937, 2.141, 20.888], [8.336, 0.391, 22.897], [4.772, 6.274, 16.863], [0.765, 9.174, 18.738], [1.943, 9.145, 22.479], [0.529, 5.802, 18.776], [3.087, 3.899, 22.898], [9.962, 2.468, 17.113], [2.254, 2.516, 17.449], [8.336, 3.89, 22.896], [4.526, 3.9, 21.372], [8.341, 7.393, 22.903], [7.188, 2.14, 22.473], [3.502, 0.512, 17.394], [10.028, 9.016, 17.051], [7.585, 3.343, 18.729], [1.94, 2.147, 22.474], [4.247, 0.602, 13.529], [0.644, 3.898, 22.848], [8.662, 9.141, 21.086], [6.056, 9.076, 18.658], [2.103, 5.21, 17.556], [9.78, 7.393, 21.378], [9.776, 3.892, 21.373], [0.691, 9.136, 20.895], [7.191, 5.642, 22.475], [10.421, 0.674, 15.236], [6.748, 8.712, 14.891], [3.092, 7.4, 22.905], [8.46, 3.958, 17.102], [7.271, 8.98, 16.906], [2.087, 9.319, 17.095], [7.893, 6.891, 15.356], [5.939, 9.139, 20.891], [5.899, 7.393, 22.848], [10.178, 2.618, 14.711], [10.438, 3.902, 19.291], [5.894, 3.896, 22.846], [1.94, 5.648, 22.478], [8.412, 2.135, 13.468], [0.687, 2.141, 20.89], [7.8, 2.273, 15.944], [5.792, 5.729, 18.727], [5.938, 5.643, 20.89], [2.263, 7.312, 15.449], [0.689, 5.641, 20.892], [4.624, 7.334, 19.216], [7.126, 7.202, 18.676], [3.086, 0.399, 22.897], [8.66, 2.14, 21.082], [7.573, 0.06, 14.919], [0.649, 7.392, 22.853], [0.645, 0.397, 22.848], [4.714, 0.355, 19.264], [3.19, 7.513, 17.238], [4.554, 9.137, 17.288], [9.776, 0.392, 21.373], [8.68, 0.303, 17.033], [1.306, 9.458, 15.073], [3.846, 4.027, 15.962], [5.765, 1.872, 14.093], [5.018, 1.728, 17.109], [1.238, 3.959, 15.396], [1.469, 5.782, 14.274], [3.461, 2.483, 12.757], [6.92, 5.95, 11.219], [10.186, 6.607, 14.032], [8.276, 1.288, 11.243], [9.279, 7.997, 12.161], [4.324, 4.395, 13.005], [9.244, 10.343, 11.984], [7.193, 0.377, 18.619], [8.136, 5.959, 12.776], [8.972, 4.416, 14.972], [6.461, 4.629, 16.848], [8.608, 7.428, 17.338], [9.947, 7.508, 19.272]]}, "structure_after_r2SCAN": {"cell_angstrom": [10.5, 10.5, 28.0], "elements": "Si O O Si O O Si O O O O O O O O O O O Si Si O Si O O O O Si Si O O Si O O Si Si O Si O Si Si O O O O Si Si O O O O O O O Si Si O O O Si Si Si O O Si O O O Si O O O Si O Hf Hf O Hf O O O Hf O O Hf O O O O O O Hf Hf Hf O O O O Hf O Hf Hf O O Hf Hf O O Hf O Hf Hf O Hf O Hf O Hf O O O O O Hf O O Hf O O O Hf O O O O O O O O O O O Hf O Hf Ce Ce O O O O Mg O Mg O Ce Ce Mg O O O O O Mg O", "tags": "11011001011100100110111101100100010001010000011110010010001101101000101011122212211221222112121122221112122112222112111122112212112121122122111211111111111111111111", "positions_angstrom": [[5.376, 9.637, 10.707], [3.457, 6.794, 9.535], [6.627, 9.704, 5.238], [1.786, 3.258, 12.239], [5.231, 5.306, 14.196], [6.718, 4.893, 7.432], [4.509, 2.993, 8.145], [5.911, 2.835, 8.931], [7.6, 8.615, 7.53], [0.429, 2.692, 12.939], [4.781, 5.621, 11.492], [6.743, 9.887, 9.812], [5.556, 5.339, 5.095], [1.045, 4.351, 5.756], [4.096, 9.817, 9.711], [8.348, 3.036, 8.095], [1.243, 9.675, 5.369], [7.435, 4.584, 10.053], [2.053, 4.065, 16.429], [0.204, 8.68, 6.146], [5.309, 8.042, 11.059], [6.935, 1.773, 14.383], [2.561, 10.271, 12.213], [2.656, 0.518, 15.078], [4.457, 6.346, 7.214], [0.92, 0.734, 9.151], [4.052, 6.961, 11.025], [7.862, 9.688, 6.315], [9.864, 2.401, 6.058], [4.725, 9.419, 14.149], [4.021, 10.445, 8.255], [7.293, 3.114, 5.647], [2.915, 6.08, 5.122], [0.68, 2.321, 9.518], [3.371, 5.82, 8.277], [4.822, 3.277, 6.566], [7.117, 3.914, 8.676], [9.699, 2.313, 10.189], [1.555, 5.878, 6.011], [8.419, 6.014, 14.224], [3.652, 4.265, 8.695], [3.831, 10.454, 5.134], [1.917, 5.953, 7.592], [3.85, 1.557, 8.344], [6.113, 4.17, 6.093], [1.849, 8.924, 11.756], [7.98, 7.572, 10.08], [2.066, 4.81, 12.676], [5.421, 0.262, 11.824], [1.891, 1.73, 5.987], [5.171, 9.845, 7.273], [1.657, 2.979, 10.621], [8.015, 0.734, 6.804], [0.844, 2.901, 6.492], [4.882, 5.133, 15.709], [9.223, 9.119, 5.637], [2.683, 10.059, 7.419], [0.941, 3.118, 8.105], [0.291, 9.756, 9.138], [7.852, 8.862, 9.131], [2.395, 0.167, 5.932], [2.834, 7.635, 11.847], [7.461, 8.659, 13.016], [8.362, 2.306, 6.624], [0.988, 8.902, 10.342], [4.749, 7.971, 5.216], [0.517, 7.113, 5.754], [4.431, 6.442, 5.6], [9.165, 9.843, 9.39], [0.293, 8.938, 7.753], [0.699, 8.608, 12.864], [5.069, 9.499, 5.674], [1.572, 0.591, 18.669], [0.316, 2.202, 18.543], [5.55, 2.292, 18.545], [2.962, 9.291, 20.848], [4.079, 7.543, 21.137], [5.444, 0.54, 22.609], [1.486, 7.58, 18.576], [2.96, 5.796, 20.849], [4.077, 0.542, 21.134], [9.553, 0.562, 18.871], [4.472, 4.05, 19.005], [6.743, 9.285, 22.238], [2.962, 2.294, 20.847], [9.154, 5.799, 17.222], [8.212, 5.789, 20.849], [5.488, 2.286, 20.651], [7.887, 0.536, 22.66], [4.455, 6.446, 16.628], [0.377, 9.316, 18.524], [1.494, 9.29, 22.242], [0.149, 5.953, 18.554], [2.638, 4.044, 22.661], [9.642, 2.587, 16.868], [1.918, 2.676, 17.285], [7.887, 4.034, 22.658], [4.077, 4.044, 21.135], [7.892, 7.538, 22.666], [6.739, 2.285, 22.235], [3.127, 0.646, 17.21], [9.691, 9.161, 16.809], [7.234, 3.407, 18.561], [1.491, 2.292, 22.237], [3.97, 0.669, 13.405], [0.195, 4.042, 22.611], [8.214, 9.285, 20.848], [5.673, 9.218, 18.452], [1.779, 5.361, 17.396], [9.331, 7.537, 21.14], [9.327, 4.037, 21.135], [0.242, 9.28, 20.658], [6.742, 5.786, 22.238], [10.074, 0.789, 15.051], [6.446, 8.813, 14.716], [2.643, 7.544, 22.668], [8.147, 4.068, 16.984], [6.936, 9.106, 16.73], [1.749, 9.445, 16.933], [7.539, 6.99, 15.213], [5.49, 9.284, 20.654], [5.45, 7.538, 22.611], [9.892, 2.751, 14.583], [9.99, 4.046, 19.019], [5.445, 4.04, 22.609], [1.491, 5.792, 22.241], [8.119, 2.231, 13.327], [0.238, 2.286, 20.653], [7.414, 2.406, 15.806], [5.404, 5.874, 18.521], [5.49, 5.787, 20.653], [1.933, 7.444, 15.305], [0.24, 5.786, 20.655], [4.191, 7.462, 18.975], [6.725, 7.352, 18.509], [2.638, 0.543, 22.659], [8.211, 2.285, 20.845], [7.211, 0.193, 14.742], [0.2, 7.537, 22.616], [0.196, 0.542, 22.61], [4.288, 0.519, 19.03], [2.851, 7.651, 17.093], [4.206, 9.281, 17.079], [9.328, 0.536, 21.136], [8.294, 0.44, 16.853], [0.93, 9.557, 14.944], [3.527, 4.198, 15.775], [5.455, 2.03, 13.894], [4.636, 1.857, 16.866], [0.932, 4.105, 15.239], [1.207, 5.934, 14.134], [3.178, 2.545, 12.716], [6.756, 5.986, 11.118], [9.886, 6.728, 13.997], [8.198, 1.303, 11.192], [9.109, 8.03, 12.087], [4.122, 4.391, 12.92], [9.178, 10.361, 11.984], [6.778, 0.505, 18.418], [7.923, 6.051, 12.666], [8.643, 4.508, 14.845], [6.131, 4.766, 16.727], [8.248, 7.569, 17.194], [9.529, 7.656, 19.023]]}, "run_times": ["melt and quench of 2 cells with the learned potential PET-MAD, 64 runs (164 atoms): 2,116 to 5,305 s each on 4 vCPUs (AMD EPYC, Intel Xeon).", "r²SCAN relaxation, 128 runs (164 atoms): 418 to 20,547 s each on 16 vCPUs (AMD EPYC, Intel Xeon).", "HSE06 single point, 4 runs (164 atoms): 503 to 865 s each on 16 vCPUs (AMD EPYC, Intel Xeon)."]}